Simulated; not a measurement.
{"formula": "PtSbTe", "space_group": "Pmn2_1", "property": "plasma frequency and Fermi velocity", "method": {"name": "r²SCAN+rVV10", "program": "The DFT code and BoltzTraP2 26.3.1", "known_error": "In our tests on 28 metals, its plasma frequencies missed the measured ones by 13% in the median and were mostly too high, most of all in the magnets Fe and FeSn, at 1.7 and 2.6 times the measured."}, "notes": ["BoltzTraP2 interpolated the bands from 576 irreducible k-points. The sums over the Fermi surface are at 300 K, without spin–orbit coupling. The plasma frequency is Drude's, unscreened. All electrons are taken to have one mean free path λ, which isn't calculated. Correlations that make electrons heavier are left out."], "caution": "The crystal's structure or ground state is in some doubt; see the notes after the results.", "values": {"plasma_frequency_eV": 4.46, "rms_fermi_velocity_1e5_m_per_s": 6.0, "resistivity_times_mean_free_path_1e-16_ohm_m2": 16.0, "lowest_plasma_frequency_eV": 4.25, "highest_plasma_frequency_eV": 4.81, "resistivity_times_mean_free_path_along_best_axis_1e-16_ohm_m2": 13.9, "resistivity_times_mean_free_path_along_worst_axis_1e-16_ohm_m2": 17.6}, "structure": {"cell": {"a": 4.159, "b": 5.464, "c": 6.536}, "sites": [["Pt", "2a", 0, 0.2373, 0], ["Sb", "2a", 0, 0.0308, 0.3692], ["Te", "2a", 0, 0.4639, 0.6297]], "relaxed_in": "r²SCAN+rVV10", "starting_structure": "a calculated one from the Alexandria database"}, "ground_state": {"method": "r²SCAN+rVV10", "program": "dft", "energy_above_hull_meV_per_atom": 70, "magnetic_order": "none"}, "notes_on_the_results": {"notes": ["The plasma frequency is 4.81 eV along c, 4.30 along b and 4.25 along a, with a root mean square of 4.46. On their own k-mesh, these sums have 0.52 states per eV and atom at the Fermi level.", "The resistivity times λ is 13.9 × 10⁻¹⁶ Ω m² along c, 17.0 along a and 17.6 along b, with a harmonic mean of 16.0.", "The remaining notes are on the crystal's structure and ground state.", "Another structure of this formula, one from the Materials Project in space group P2_13, lies 21 meV per atom below the crystal."]}, "run_times": {"this_property": ["r²SCAN+rVV10 single point with band energies (6 atoms, 300 k-points, bands at 96 k-points): 27 s on 4 vCPUs (AMD EPYC).", "r²SCAN+rVV10 single point with band energies, 4 runs (6 atoms, 300 k-points): from 9 s (bands at 240 k-points) to 20 s (bands at 576 k-points) on 16 vCPUs (AMD EPYC), summing to 57 s.", "BoltzTraP2, band interpolation and Boltzmann transport, 3 runs (6 atoms, 4 bands): from 5 s (96 irreducible k-points) to 7 s (576 irreducible k-points) on 4 vCPUs (AMD EPYC), summing to 17 s.", "Together these used 18 vCPU-minutes."]}}